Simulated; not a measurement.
{"formula": "NaEuTi2O6", "space_group": "Pmn2_1", "property": "magnetic ordering temperature, exchange couplings and magnons", "method": {"name": "r²SCAN+U (U = 5.4 eV on Eu) linear response, with a classical Monte Carlo", "program": "The DFT code and UppASD 6.0.2", "known_error": "Our tests had too few crystals with such spins to give its error."}, "notes": ["These values belong to the calculated collinear order, which may well not be the real one, and another order would have others.", "The spins are turned slightly, with all the electrons free to relax, and the energy is mapped on E = −Σ J e·e over pairs of unit vectors, so a positive J favours parallel spins.", "The response is on a k-mesh of 96 points, with 212 empty bands and a smearing of 0.05 eV.", "The Curie–Weiss temperature is much rougher than an ordering temperature, and can have the wrong sign where couplings compete.", "With the same couplings, quantum spins S would have mean-field and Curie–Weiss temperatures (S + 1)/S times as large as these classical ones.", "The model leaves out the spins' dipolar energy, which matters where they order at a few kelvin.", "With a U the couplings and magnons may still be too strong. Classical spins order too low, which can hide that in the temperature.", "The remaining notes are on the crystal's structure and ground state.", "r²SCAN puts Eu's filled 4f levels too high, which narrows the gap of a compound of divalent Eu or closes it, and its volume can be 5% too small. It also binds trivalent Eu too weakly, by about 0.6 eV for each Eu atom beyond its usual error, in our test against measurement.", "Beside the open 4f shell of trivalent Ce, Eu or Yb, the gap in r²SCAN usually opens at the 4f levels, and was 4 to 8 times too narrow in our tests on five oxides.", "r²SCAN can choose the wrong magnetic order, or give one to a crystal that really has none."], "caution": "Some of these results are doubtful; see the notes after them.", "structure": {"cell": {"a": 7.655, "b": 5.451, "c": 5.353}, "sites": [["Na", "2a", 0, 0.2239, 0], ["Eu", "2a", 0, 0.7001, 0.496], ["Ti", "4b", 0.2477, 0.2394, 0.4898], ["O", "2a", 0, 0.2655, 0.5651], ["O", "2a", 0, 0.7701, 0.925], ["O", "4b", 0.2102, 0.9476, 0.3058], ["O", "4b", 0.2196, 0.4571, 0.2149]], "relaxed_in": "r²SCAN", "starting_structure": "a calculated one from the Alexandria database"}, "values": {"curie_temperature_K": null}, "ground_state": {"method": "r²SCAN", "program": "dft", "energy_above_hull_meV_per_atom": 25, "magnetic_order": "ferromagnetic"}, "notes_on_the_results": {"notes": ["None of the figures below is given as a value, since its Eu has the moment of the trivalent ion, whose real orbital moment cancels its spin, so that the real crystal may lack the model's spins on Eu.", "In this calculation it is an insulator. Its spins are Eu 6.00 μB, with what they induce around them.", "The chief couplings in meV, each with the first atom's number of such neighbours: Eu–Eu −0.13 (4 at 5.15 Å), +0.02 (2 at 5.35 Å), −0.06 (2 at 5.45 Å), +0.02 (4 at 5.70 Å).", "All of one atom's couplings add up to: Eu −0.52 meV. The model fades them out between 7 and 14 Å, and each sum is of the faded ones, though the chief couplings are given whole.", "Cooled in UppASD, the model ends in another collinear order, 0.66 meV per spin below this order. In that state the Eu–Eu pairs at 5.15 Å that are parallel in this order have a mean cosine of −1.00, and the Eu–Eu pairs at 5.45 Å that are parallel in this order have a mean cosine of −1.00.", "In a classical Monte Carlo (UppASD) the cooled state orders at 2.3 K, against 3.1 K in mean field. That state isn't the collinear order that was calculated. Couplings from small turns may not hold so far from the calculated order, so they suggest only that turning some spins would lower it. The Curie–Weiss temperature is −2.0 K for these classical spins.", "In our tests this response put near neighbours' couplings up to about 4 meV too far in favour of the order that it started from. With couplings as weak as these, that can decide whether the order is stable, and raise its temperature and its magnons' energies and speeds.", "The remaining notes are on the crystal's structure and ground state.", "The crystal lies 25 meV per atom above another structure of this formula, one from our own calculations in space group Pmc2_1.", "Its Eu has a moment of about 6 μB, which marks it as trivalent, or nearly so. The real trivalent ion has no moment in its ground state, since its orbital moment, which is left out here, cancels its spin. r²SCAN also puts its one empty majority-spin 4f level at or just above the Fermi level, which closes any real gap or makes it far too narrow."]}, "run_times": {"this_property": ["r²SCAN+U single point (20 atoms, 72 k-points, spin-polarised, light settings): 48 s on 4 vCPUs (Intel Xeon).", "r²SCAN+U single point with exchange couplings (20 atoms, 96 k-points, spin-polarised): 6.7 min on 16 vCPUs (Intel Xeon).", "UppASD, classical Heisenberg Monte Carlo temperature scan with the model's ground state (2 spins and 90 couplings per cell, supercells of some thousands of spins): 25 s on 16 vCPUs (Intel Xeon).", "Together these used 2.0 vCPU-hours."]}}